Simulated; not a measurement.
{"formula": "FeZn7", "space_group": "Fm-3m", "property": "plasma frequency and Fermi velocity", "method": {"name": "r²SCAN", "program": "The DFT code and BoltzTraP2 26.3.1", "known_error": "In our tests on 28 metals, its plasma frequencies missed the measured ones by 13% in the median and were mostly too high, most of all in the magnets Fe and FeSn, at 1.7 and 2.6 times the measured."}, "notes": ["BoltzTraP2 interpolated the bands from 165 irreducible k-points. The sums over the Fermi surface are at 300 K, without spin–orbit coupling. The plasma frequency is Drude's, unscreened. All electrons are taken to have one mean free path λ, which isn't calculated. Correlations that make electrons heavier are left out.", "These are the figures of the magnetic order that is given, and can change much with that order.", "The remaining notes are on the crystal's structure and ground state.", "r²SCAN puts the magnetic metals Cr, Fe and Co too low in energy beside many of their compounds, so one that has been made can seem unstable, most of all where that element is among its competing phases.", "r²SCAN can give a metal moments that are too large, or that the real one lacks, and can choose the wrong order."], "structure": {"cell": {"a": 7.57}, "sites": [["Fe", "4a", 0, 0, 0], ["Zn", "4b", 0.5, 0.5, 0.5], ["Zn", "24d", 0, 0.25, 0.25]], "relaxed_in": "r²SCAN", "starting_structure": "a calculated one from the Alexandria database"}, "values": {"plasma_frequency_eV": 6.68, "rms_fermi_velocity_1e5_m_per_s": 9.07, "resistivity_times_mean_free_path_1e-16_ohm_m2": 11.6, "spin_polarisation_of_current_percent": 56}, "ground_state": {"method": "r²SCAN", "program": "dft", "energy_above_hull_meV_per_atom": 27, "magnetic_order": "ferromagnetic"}, "notes_on_the_results": {"notes": ["The mean plasma frequency is 5.90 eV for the majority spin and 3.13 eV for the minority spin, which add in squares. In these sums the two spins have 0.13 and 0.15 states per eV and atom, with root-mean-square velocities of 11.7 and 5.82 × 10⁵ m/s. With one relaxation time, the current's spin polarisation is 56%, in favour of the majority spin."]}, "run_times": {"this_property": ["r²SCAN single point with band energies, 2 runs (8 atoms, 9×9×9 k-mesh, spin-polarised): 16 s (bands at 35 k-points) and 27 s (bands at 72 k-points) on 4 vCPUs (AMD EPYC).", "r²SCAN single point with band energies, 3 runs (8 atoms, 9×9×9 k-mesh, spin-polarised): from 17 s (bands at 165 k-points) to 19 s (bands at 320 k-points) on 16 vCPUs (AMD EPYC), summing to 53 s.", "BoltzTraP2, band interpolation and Boltzmann transport, 3 runs (8 atoms, 13 bands): from 22 s (72 irreducible k-points) to 29 s (35 irreducible k-points) on 4 vCPUs (AMD EPYC), summing to 76 s.", "Together these used 22 vCPU-minutes."]}}